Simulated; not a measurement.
{"title": "Al(CH₃)₃(g) → Al(CH₃)₂* + CH₃*, at a threefold atom at the trench's edge and the dimer atom that it bears (bare Ga and bare As) on GaAs(001)-β2(2×4)", "sort": "dissociative adsorption", "process": "epitaxy on GaAs from the vapour, or its doping, pretreatment or contamination", "equation": "Al(CH₃)₃(g) → Al(CH₃)₂* + CH₃*", "surface": "GaAs(001)-β2(2×4): two As dimers on top and one in a trench. It is clean. The site is a threefold atom at the trench's edge and the dimer atom that it bears (Ga and As), which are bare. In the equation, * marks a group on the surface.", "molecules": ["trimethylaluminium"], "series": [{"series": "dissociative adsorption, as the reaction changes (crystal: GaAs; face: (001)-β2(2×4); cover of the other sites: none; at a threefold atom at the trench's edge and the dimer atom that it bears (bare Ga and bare As))", "what_changes": "the reaction", "here": "Al(CH₃)₃(g) → Al(CH₃)₂* + CH₃*"}, {"series": "dissociative adsorption, as the site changes (reaction: Al(CH₃)₃(g) → Al(CH₃)₂* + CH₃*; crystal: GaAs; face: (001)-β2(2×4); cover of the other sites: none)", "what_changes": "the site", "here": "at a threefold atom at the trench's edge and the dimer atom that it bears (bare Ga and bare As)"}, {"series": "dissociative adsorption, as the crystal changes (reaction: Al(CH₃)₃(g) → Al(CH₃)₂* + CH₃*; face: (001)-β2(2×4); cover of the other sites: none; site: a threefold atom at the trench's edge and the dimer atom that it bears)", "what_changes": "the crystal", "here": "GaAs, at a threefold atom at the trench's edge and the dimer atom that it bears (bare Ga and bare As)"}], "method": {"slab": "The slab has 7 atomic layers, and was built at the bulk's r²SCAN+rVV10 lattice constants. Its lowest two layers are held, as is the underside's ending of H on three dangling bonds in four. The top's reconstruction and cover were chosen, and weren't tested against others. For this record DFT relaxed all but the 56 held atoms of the slab's 124 (Ga₄₄As₅₆H₂₄), in a periodic cell of 15.97 by 15.97 Å at 90° (2.55 nm²) that is 27.5 Å high.", "dft": "Plane-wave PAW DFT in our DFT code, with a cutoff of 510 eV (around which the plane waves fade out), the single k-point (0.25, 0.25), Gaussian smearing of 0.02 eV and a dipole correction. Each gas is one molecule in a box, at the same cutoff. Structures were converged on r²SCAN+rVV10's own forces, to 0.03 eV/Å unless a doubt says otherwise, by our optimiser, in which a learned potential only chooses the next point. Each energy is then a single point with a search for lower electronic states, magnetic ones included. The values in HSE06-D3(BJ), rev-vdW-DF2, RPBE and ωB97M-V are such single points on r²SCAN+rVV10's structures, and not those methods' own minima or saddles. RPBE has no dispersion term, so can put a state that dispersion binds, as it does a large adsorbed molecule, far too high.", "search": "Paths were searched with the potential PET-MAD (PET-MAD-S 1.6, learned from r²SCAN without spin), with D3(BJ) added. From 2 choices of reacting atoms it relaxed 80 poses with the bonds half made, tried to climb from 16 of them to saddles, and drove the bonds from 10 other starts, and found 6 paths, repeats included. The choices were of these sorts: Al(CH₃)₂ goes to the Ga atom and CH₃ to the As atom; Al(CH₃)₂ goes to the As atom and CH₃ to the Ga atom. One of the lowest paths was then tried in DFT. A lower path, or another reaction altogether, may exist. Any barrier between the gas and the path's start wasn't searched for in DFT.", "zero_point_terms": "They are harmonic, from the vibrations of 19 atoms at and around the reacting bonds, with all the others held. Each is for r²SCAN+rVV10's own states, and needn't suit a method whose value is between others."}, "known_errors": ["This sort of step missed our check against measurements. Against 3 measured activation energies of hydrides' and HCl's sticking on Si(001) and Ge(001), with zero-point terms added and the lowest of our mechanisms for each, r²SCAN+rVV10 was off by 0.33 eV on average (98% of their mean size), and too low in each. On the same structures the error was 0.26 eV (77%) in HSE06-D3(BJ), 0.21 eV (62%) in rev-vdW-DF2, 0.19 eV (57%) in RPBE. An apparent activation energy of sticking is only a rough measure of the saddle's energy from the gas.", "In 94 random steps of this kind, a second search with two to four times the tries found a path more than 0.1 eV lower, or one with no barrier, in 6, where barriers averaged 1.0 eV. Six slower ones hadn't ended, and neither search can find a mechanism that wasn't among its routes.", "On our structures, mostly of non-metals, VASP's single points repeated 133 of r²SCAN+rVV10's barriers to 0.008 eV on average (1% of their mean size), and 159 reaction energies to 0.012 eV (1%). A finer k-mesh moved such values by under 0.01 eV on average (under 1%), and by 0.17 eV at most.", "Energies are electronic ones, extrapolated to no smearing, with no zero-point, thermal or entropy terms and no spin–orbit coupling. They hold for this slab and coverage, and the slab's size wasn't varied for this case."], "reacting_bonds": {"site_and_mechanism": "Al(CH₃)₂ goes to the As atom and CH₃ to the Ga atom", "bonds_to_form": ["Al125–As4", "C126–Ga14"], "bonds_to_break": ["Al125–C126"]}, "outcome": "No barrier was found along this path. DFT followed it downhill to the reacted state. It starts 0.27 eV below the reactants apart, with the gas's nearest atom 3.4 Å from one of the surface's. That took a rough scan of the bonds' lengths out of a shallow minimum, which rose by no more than 0.02 eV. The gas can also stay whole, as the adsorbed complex, and the barrier from that is unknown.", "values": [{"quantity": "barrier from the path's start to its end", "definition": "No saddle was found, in r²SCAN+rVV10. The other methods didn't test that.", "eV": {"r²SCAN+rVV10": 0.0}}, {"quantity": "adsorption energy", "definition": "The energy of the adsorbed complex less that of the reactants apart. It's negative where the gas binds, before it reacts. Only places near the reacting sites were searched.", "eV": {"r²SCAN+rVV10": -1.19, "HSE06-D3(BJ)": -1.35, "rev-vdW-DF2": -0.87, "RPBE": -0.07, "ωB97M-V": -1.21}, "agreement": "The slab's 4 methods with dispersion agree on the sign, and span 0.48 eV, or 40% of r²SCAN+rVV10's value. RPBE, without dispersion, has the same sign as r²SCAN+rVV10.", "zero_point_term_to_add_eV": {"r²SCAN+rVV10": 0.07}}, {"quantity": "reaction energy", "definition": "The energy of the path's end less that of the reactants apart. It's negative where the step releases energy. The product is the minimum in which this path ends, and may not be the lowest.", "eV": {"r²SCAN+rVV10": -1.21, "HSE06-D3(BJ)": -1.41, "rev-vdW-DF2": -0.94, "RPBE": -0.29, "ωB97M-V": -1.29}, "agreement": "The slab's 4 methods with dispersion agree on the sign, and span 0.47 eV, or 39% of r²SCAN+rVV10's value. RPBE, without dispersion, has the same sign as r²SCAN+rVV10.", "zero_point_term_to_add_eV": {"r²SCAN+rVV10": 0.06}}, {"quantity": "reaction energy to the lowest product found", "definition": "The same equation's energy, to the lowest product of a separate search over sites and conformers, which a learned potential proposed and DFT relaxed. No path to that product was calculated. This case's series take this value. Its route or site, before it relaxed: Al(CH₃)₂ goes to the As atom and CH₃ to the Ga atom. In it As4 is bonded to Ga13, As6, Al125 and Ga14; Ga14 is bonded to C126, As31, As27 and As4; Al125 is bonded to C134, C130, As4 and As3; C126 is bonded to H128, H127, H129 and Ga14.", "eV": {"r²SCAN+rVV10": -1.54, "HSE06-D3(BJ)": -1.77, "rev-vdW-DF2": -1.22, "RPBE": -0.41, "ωB97M-V": -1.57}, "agreement": "The slab's 4 methods with dispersion agree on the sign, and span 0.55 eV, or 36% of r²SCAN+rVV10's value. RPBE, without dispersion, has the same sign as r²SCAN+rVV10."}], "states": {"about": "All of these are r²SCAN+rVV10's, unless a key names another method. An atom's number is its place in the cell, and a bonded neighbour is any atom within about 1.3 times the sum of the covalent radii, which at a saddle can be a mere contact. Energies count from the surface before the step, with any arriving gas far away. Bader's charges are left out where their basins were doubtful, and on a slab with covalent bonds between like atoms, where their signs can mislead. Löwdin's are on another scale, and are too positive by the electrons that their orbitals miss, as their mean shows. A slab's gap and edges are those of the whole thin slab at its k-points, surface states and underside included, so they aren't the material's own. Those points omit Γ, so they can overstate even the slab's gap, and serve only to compare states. Where a molecule has no bound empty level, its LUMO is a state of its box. The dipole is the whole cell's, and is positive where its positive end is on top.", "in_order": [{"state": "the surface before the step", "is": "a minimum", "bonded_neighbours_Å": {"As4": "Ga14 2.39, Ga13 2.52, As6 2.51", "Ga14": "As4 2.39, As31 2.41, As27 2.46"}, "loewdin_charges_e": {"As4": -0.03, "Ga14": 0.23, "mean of all atoms": 0.03}, "gap_eV": {"r²SCAN+rVV10": 1.57, "HSE06-D3(BJ)": 2.01}, "band_edges_from_the_vacuum_eV": {"r²SCAN+rVV10": {"highest_filled": -5.35, "lowest_empty": -3.77}, "HSE06-D3(BJ)": {"highest_filled": -5.56, "lowest_empty": -3.55}}, "dipole_e_Å": -0.84}, {"state": "the arriving gas", "is": "a molecule of AlC₃H₉", "lengths_Å": {"Al125–C126": 1.95}, "bonded_neighbours_Å": {"Al125": "C134 1.95, C130 1.95, C126 1.95", "C126": "H128 1.09, H129 1.09, H127 1.10, Al125 1.95"}, "loewdin_charges_e": {"Al125": 1.21, "C126": -0.89, "mean of all atoms": 0.03}, "homo_lumo_gap_eV": {"r²SCAN+rVV10": 5.76, "HSE06-D3(BJ)": 6.41}}, {"state": "the adsorbed complex", "is": "a minimum off the path, the lowest that was found with the gas whole, which may lie at another site", "energy_eV": -1.19, "lengths_Å": {"Al125–C126": 2.33, "Al125–As4": 2.51, "C126–Ga14": 2.09}, "bonded_neighbours_Å": {"As4": "As6 2.49, Ga14 2.50, Ga13 2.52, Al125 2.51", "Ga14": "C126 2.09, As31 2.42, As4 2.50, As27 2.50, Al125 2.78", "Al125": "C134 1.95, C130 1.95, C126 2.33, As4 2.51, Ga14 2.78", "C126": "H129 1.09, H128 1.10, H127 1.10, Ga14 2.09, Al125 2.33"}, "loewdin_charges_e": {"As4": -0.09, "Ga14": 0.24, "Al125": 0.98, "C126": -0.75, "mean of all atoms": 0.03}, "gap_eV": {"r²SCAN+rVV10": 1.59, "HSE06-D3(BJ)": 2.03}, "dipole_e_Å": -0.61, "other_bonds_since_the_reactants": "Ga14–Al125 formed"}, {"state": "the path's start", "is": "no minimum, but the point from which DFT's free relaxation began, as the potential's search placed it", "energy_eV": -0.27, "lengths_Å": {"Al125–As4": 4.11, "C126–Ga14": 3.96, "Al125–C126": 1.96}}, {"state": "the path's end", "is": "a minimum", "energy_eV": -1.21, "lengths_Å": {"Al125–As4": 2.43, "C126–Ga14": 1.98, "Al125–C126": 3.47}, "bonded_neighbours_Å": {"As4": "Al125 2.43, As6 2.49, Ga13 2.51, Ga14 2.51", "Ga14": "C126 1.98, As31 2.45, As4 2.51, As27 2.52", "Al125": "C130 1.94, C134 1.94, As4 2.43", "C126": "H128 1.09, H129 1.09, H127 1.09, Ga14 1.98"}, "loewdin_charges_e": {"As4": -0.09, "Ga14": 0.29, "Al125": 1.0, "C126": -0.74, "mean of all atoms": 0.03}, "gap_eV": {"r²SCAN+rVV10": 1.56, "HSE06-D3(BJ)": 2.0}, "dipole_e_Å": -0.3}]}, "structures": {"about": "Positions in Å of the reacting groups and the atoms that hold them, with the vacuum along +z. The slab is periodic in its plane, so two bonded atoms may be printed a cell apart. The minima and saddles are r²SCAN+rVV10's.", "the path's start": "As4 8.05 6.72 15.63; As6 8.04 9.23 15.64; Ga13 6.09 6.18 14.12; Ga14 9.51 6.13 13.83; As27 10.09 3.98 12.78; As31 10.15 7.99 12.44; Al125 10.79 5.98 18.61; C126 11.89 6.22 17.00; H127 12.94 6.26 17.30; H128 11.81 5.39 16.28; H129 11.70 7.16 16.47; C130 10.11 4.22 19.09; H131 10.85 3.71 19.72; H132 9.20 4.27 19.70; H133 9.91 3.56 18.25; C134 10.58 7.48 19.85; H135 9.72 8.11 19.58; H136 10.40 7.13 20.87; H137 11.45 8.13 19.87", "the path's end": "As4 8.01 6.84 15.32; As6 8.03 9.31 15.58; Ga13 5.96 6.16 14.05; Ga14 10.10 6.15 14.11; As27 10.07 4.01 12.79; As31 10.15 7.95 12.44; Al125 8.88 6.15 17.48; C126 11.63 6.12 15.36; H127 11.54 5.29 16.07; H128 12.56 5.97 14.81; H129 11.70 7.06 15.91; C130 8.89 4.23 17.80; H131 9.55 3.96 18.63; H132 7.89 3.86 18.03; H133 9.22 3.68 16.92; C134 9.60 7.53 18.64; H135 10.05 8.35 18.07; H136 8.80 7.97 19.24; H137 10.35 7.12 19.32"}, "run_times": ["relaxations with the learned potential PET-MAD and D3(BJ) (124 atoms): 31 s on 8 vCPUs (AMD EPYC).", "search for the step's paths with the learned potential PET-MAD and D3(BJ) (137 atoms): 1,302 s on 16 vCPUs (Intel Xeon).", "r²SCAN+rVV10 relaxation in our DFT code, with the learned potential PET-MAD choosing the steps, 7 runs (124 to 137 atoms): 123 to 477 s each on 16 vCPUs (AMD EPYC, Intel Xeon).", "r²SCAN+rVV10 single point in our DFT code, with a search for lower electronic states, 9 runs (124 to 137 atoms): 230 to 889 s each on 16 vCPUs (AMD EPYC, Intel Xeon).", "r²SCAN+rVV10 relaxation of a molecule in our DFT code, with the learned potential PET-MAD choosing the steps (13 atoms): 23 s on 8 vCPUs (AMD EPYC).", "r²SCAN+rVV10 single point of a molecule in our DFT code, with a search for lower electronic states (13 atoms): 24 s on 8 vCPUs (AMD EPYC).", "r²SCAN+rVV10 search for saddles and their ends in our DFT code, with the learned potential PET-MAD choosing the steps (137 atoms): 3,023 s on 16 vCPUs (Intel Xeon).", "search for the lowest product with the learned potential PET-MAD and D3(BJ) (137 atoms): 410 s on 16 vCPUs (Intel Xeon).", "rev-vdW-DF2 single point in our DFT code, with a search for lower electronic states, 2 runs (124 to 137 atoms): 261 to 300 s each on 16 vCPUs (AMD EPYC, Intel Xeon).", "RPBE single point in our DFT code, with a search for lower electronic states, 2 runs (124 to 137 atoms): 142 to 366 s each on 16 vCPUs (AMD EPYC, Intel Xeon).", "HSE06-D3(BJ) single point in our DFT code, with a search for lower electronic states (137 atoms): 47 s on one H100.", "ωB97M-V single point in our DFT code, with a search for lower electronic states (137 atoms): 125 s on one H100.", "rev-vdW-DF2 single point of a molecule in our DFT code, with a search for lower electronic states (13 atoms): 16 s on 8 vCPUs (AMD EPYC).", "RPBE single point of a molecule in our DFT code, with a search for lower electronic states (13 atoms): 10 s on 8 vCPUs (AMD EPYC).", "HSE06-D3(BJ) single point of a molecule in our DFT code, with a search for lower electronic states (13 atoms): 24 s on 8 vCPUs (AMD EPYC).", "ωB97M-V single point of a molecule in our DFT code, with a search for lower electronic states (13 atoms): 51 s on 8 vCPUs (AMD EPYC).", "a run of our DFT code that needed more memory, 4 runs (124 to 137 atoms): 432 to 1,515 s each on 16 vCPUs (AMD EPYC, Intel Xeon).", "HSE06-D3(BJ) single point in our DFT code, with a search for lower electronic states (124 atoms): 2,508 s on 32 vCPUs (Intel Xeon).", "ωB97M-V single point in our DFT code, with a search for lower electronic states (124 atoms): 3,256 s on 32 vCPUs (AMD EPYC).", "rev-vdW-DF2 single points on 2 structures in our DFT code, with a search for lower electronic states (137 atoms): 799 s on 16 vCPUs (AMD EPYC).", "RPBE single points on 2 structures in our DFT code, with a search for lower electronic states (137 atoms): 460 s on 16 vCPUs (Intel Xeon 6975P-C).", "HSE06-D3(BJ) single points on 2 structures in our DFT code, with a search for lower electronic states (137 atoms): 3,562 s on 32 vCPUs (AMD EPYC).", "ωB97M-V single points on 2 structures in our DFT code, with a search for lower electronic states (137 atoms): 20,165 s on 32 vCPUs (Intel Xeon).", "r²SCAN+rVV10 force constants by finite differences in our DFT code, 3 runs (124 to 137 atoms): 2,214 to 4,154 s each on 16 vCPUs (AMD EPYC, Intel Xeon).", "r²SCAN+rVV10 force constants by finite differences in our DFT code (13 atoms): 209 s on 8 vCPUs (AMD EPYC)."]}